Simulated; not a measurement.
{"formula": "Fr3Cu3Ta2S8", "space_group": "C2", "property": "relaxed structure and formation energy", "method": {"name": "r²SCAN+rVV10", "program": "dft", "known_error": "On compounds with a large volume per atom in our tests, it missed measured formation enthalpies by 0.06 eV per atom and volumes by 1.7% on average."}, "notes": ["A learned potential took the relaxation's first steps, and DFT finished it. No distortion of lower symmetry was looked for, except any that an order of spins or orbitals brings, so the crystal may be unstable against one.", "The values with spin–orbit coupling rest on a further run, with no atom moved. All the others leave it out.", "The hull is built from a list of measured and predicted phases of these elements, in the same method. Most of those were relaxed by a learned potential and then loosely by DFT, which in a few left the potential's cell as it was.", "A label such as Fr1 counts that element's sites, in the structure's order.", "Our list of phases has no other structure of this formula, so none was compared.", "Nearly all the compounds of Fr from which the hull is built are copies of like elements' compounds, so a missing competing phase is likelier than usual.", "Francium has no stable isotope, so this crystal is radioactive.", "r²SCAN+rVV10 puts Cu's and Ag's filled d levels too high, so such a compound's gap is typically 0.6 to 1.1 eV too narrow, and can close."], "structure": {"cell": {"a": 20.307, "b": 5.567, "c": 7.947, "beta": 99.66}, "sites": [["Fr", "2a", 0, 0, 0], ["Fr", "4c", 0.1692, 0.5259, 0.1988], ["Cu", "2b", 0, 0.2663, 0.5], ["Cu", "4c", 0.1252, 0.773, 0.678], ["Ta", "4c", 0.1294, 0.2734, 0.6837], ["S", "4c", 0.0412, 0.5088, 0.7354], ["S", "4c", 0.0908, 0.0363, 0.4493], ["S", "4c", 0.1641, 0.0224, 0.9072], ["S", "4c", 0.2131, 0.5231, 0.6416]], "relaxed_in": "r²SCAN+rVV10", "before_relaxation": {"source": "a guess, made by putting other elements into another crystal's structure, with its cell estimated from like compounds, by learned potentials and a fit to DFT's volumes", "space_group": "C2", "cell": {"a": 21.582, "b": 5.608, "c": 7.964, "beta": 99.08}, "sites": [["Fr", "2a", 0, 0, 0], ["Fr", "4c", 0.1869, 0.519, 0.1972], ["Cu", "2b", 0, 0.2632, 0.5], ["Cu", "4c", 0.1194, 0.7717, 0.6762], ["Ta", "4c", 0.1236, 0.2724, 0.6829], ["S", "4c", 0.0402, 0.5065, 0.735], ["S", "4c", 0.0874, 0.0367, 0.4483], ["S", "4c", 0.1548, 0.0216, 0.9093], ["S", "4c", 0.2037, 0.5215, 0.6405]]}}, "values": {"formation_energy_eV_per_atom": -1.143, "energy_above_hull_meV_per_atom": 0, "band_gap_eV": 2.31, "gap_is_direct": false, "least_direct_gap_eV": 2.56, "density_g_per_cm3": 5.54, "volume_Å3_per_atom": 27.68, "magnetic_order": "none", "formation_energy_with_spin_orbit_eV_per_atom": -1.143, "band_gap_with_spin_orbit_eV": 2.28, "least_direct_gap_with_spin_orbit_eV": 2.52, "dimensions_of_bonding": 3, "is_polar": true, "nearest_neighbours_Å": {"Ta–S": 2.26, "Cu–S": 2.32, "Fr–S": 3.48}, "neighbours": {"Fr1": "8 S at 3.53 to 3.74 Å [distorted FrS₈ cube]", "Fr2": "10 S at 3.48 to 4.39 Å, 3 Ta (2 at 4.27 and 1 at 4.30 Å), 3 Cu (1 at 4.28, 1 at 4.31 and 1 at 4.36 Å) and 1 Fr at 4.41 Å [1 more S at 4.66 Å]", "Cu1 and Cu2": "4 S at 2.32 to 2.36 Å and 2 Ta at 2.78 to 2.79 Å [CuS₄ tetrahedron, angles 104 to 114°]", "Ta": "4 S (1 at 2.26, 1 at 2.28 and 2 at 2.31 Å) and 3 Cu (2 at 2.78 and 1 at 2.79 Å) [TaS₄ tetrahedron]", "S1": "1 Ta at 2.31 Å, 2 Cu at 2.34 and 2.36 Å and 4 Fr at 3.63 to 4.39 Å", "S2": "1 Ta at 2.31 Å, 2 Cu at 2.33 and 2.35 Å and 3 Fr (1 at 3.74, 1 at 3.87 and 1 at 3.95 Å)", "S3": "1 Ta at 2.28 Å, 1 Cu at 2.32 Å (Ta–S–Cu 75°) and 4 Fr at 3.53 to 3.63 Å", "S4": "1 Ta at 2.26 Å, 1 Cu at 2.32 Å (Ta–S–Cu 75°) and 3 Fr (1 at 3.48, 1 at 3.74 and 1 at 3.76 Å)"}, "shortest_distances_of_other_pairs_Å": {"Cu–Cu": 3.85}, "lowest_mixture_of_other_formulas": [{"formula": "Fr2CuTaS4", "space_group": "Fddd", "share_of_atoms": 0.75, "formation_energy_eV_per_atom": -1.279, "structure_is_by_analogy": true}, {"formula": "Cu3TaS4", "space_group": "P-43m", "share_of_atoms": 0.25, "formation_energy_eV_per_atom": -0.695, "structure_is_from": "the Materials Project"}], "energy_above_that_mixture_meV_per_atom": -10}, "notes_on_the_results": {"notes": ["Through its 4 S, Cu1 shares edges with 2 Ta, and corners with 4 Cu (Cu–S–Cu 111 to 112°). Through its 4 S, Cu2 shares edges with 2 Ta, and corners with 2 Cu (Cu–S–Cu 111 to 112°). Through its 4 S, Ta shares edges with 3 Cu. That count leaves out Fr.", "The formation energy is relative to bcc Fr (a calculated form, as the solid has never been made), fcc Cu, bcc Ta and orthorhombic S₈.", "No moments survive from a start with parallel spins.", "The band gap is indirect, from the zone-boundary point k = (0.5, 0.5, 0) to the zone-boundary point k = (0, 0, 0.5). The least direct gap lies at the zone-boundary point k = (0.5, 0.5, 0). Here k is in the reciprocal axes of the conventional cell."]}, "run_times": {"relaxation_and_ground_state": ["The learned potential PET-MAD, first guess at the structure, which DFT may not use (16 atoms): 21 s on 4 vCPUs (Intel Xeon).", "r²SCAN+rVV10 single point, 2 runs (16 atoms): 76 s (100 k-points) and 88 s (25 k-points, spin-polarised) on 16 vCPUs (Intel Xeon).", "r²SCAN+rVV10 single point (16 atoms, 15 k-points): 82 s on 4 vCPUs (Intel Xeon).", "r²SCAN+rVV10 relaxation, 2 runs (16 atoms, 25 k-points): 61 s (2 steps) and 4.5 min (9 steps) on 16 vCPUs (Intel Xeon).", "r²SCAN+rVV10 single point with band energies, 2 runs (16 atoms, 25 k-points): 61 s (bands at 52 k-points) and 62 s (bands at 58 k-points) on 16 vCPUs (Intel Xeon).", "r²SCAN+rVV10+SOC single point with band energies (16 atoms, 15 k-points, bands at 10 k-points): 2.2 min on 16 vCPUs (Intel Xeon).", "Together these used 3.5 vCPU-hours."]}}